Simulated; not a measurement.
{"material": "NiAl(110) on ZrO₂(111) (baddeleyite structure)", "family": "metal films on oxides and halides", "design": {"metal": "NiAl(110)", "substrate": "ZrO2(111)"}, "interface": "NiAl(110) on ZrO₂(111) (baddeleyite structure)", "metal_structure": "caesium chloride", "model": "A clean film on a clean face, at 0 K. It is strained to a common cell with at least six of its atoms to a layer, and never to a smaller one or a multiple of that, even where the two lattices match, so it usually meets the face at many different sites. The work of adhesion is the work to part them, or twice the metal's surface energy if that is less. The contact angle follows from it by the Young–Dupré equation.", "method": "r²SCAN+rVV10 with PAW at 450 eV, in the DFT code. The learned potential PET-MAD searched for the face's reconstruction and the film's placing, and DFT relaxed the lowest that it found, with the ceramic's lower half held and the film's outer layers rigid. There is no dipole correction. Each material's crystal and surface energy, and an insulator's band edges, were calculated once beforehand, and aren't among this design's timed runs.", "check_against_measurements": {"summary": "The work of adhesion was compared with published wetting, mostly read at second hand (Harding 1970, Ogino 1973, Li 1992, Gladkikh 2015, and others). Nearly all is of liquid drops, whose works were divided by 0.78, the median ratio of the liquids' measured tensions to the calculated surface energies. On 46 pairs, changes were 0.73 J/m² off, against 0.84 for predicting none, but changes of substrate alone were no better than predicting none, and Fe, Co and Ni on silica came out about 1 J/m² too low. So the least change is supported only for a change of metal. A single contact angle, fitted to all pairs, does better, at 0.60. Pairs that reacted in the laboratory were left out, though some are allowed here, such as Ti on MgO. The angle was not scored, and the height and the barrier are unchecked. Three pairs that were found later, on Y₂O₃ and BaTiO₃, were missed by 0.4 to 0.6 J/m², and leave those figures nearly as they are. Only 16 of the listed crystals were compared, so the rest are unchecked, as are films of Sb, Bi and compounds.", "properties": {"work of adhesion": {"bar": "missed, with an error in a change of 0.73 J/m² where at most 0.45 was allowed, and 73% of signs right where 80% were needed", "least_change_taken_as_resolved": "0.8 J/m²"}}, "failed": {"a work of adhesion's change between two substrates": "an error in a change of 0.68 J/m², against a bar of 0.45 and 0.60 for predicting no change"}}, "warnings": ["The film is perfectly ordered, and none of its elements is let gather at a face. Its contact angle is only formal."], "work_of_adhesion_J_per_m2": 1.16, "work_to_part_J_per_m2": 1.16, "work_to_part_before_sides_relax_J_per_m2": 1.77, "work_to_part_by_PET_MAD_J_per_m2": 0.75, "given_back_as_sides_relax_J_per_m2": {"film": 0.19, "ceramic": 0.43}, "contact_angle_degrees": 115, "metal_surface_energy_J_per_m2": 2.0, "ceramic_surface_energy_mean_of_both_faces_J_per_m2": 1.57, "first_layer_above_highest_ceramic_atom_angstrom": 1.67, "first_layer_to_nearest_ceramic_atom": {"Al–O": {"least_angstrom": 1.8, "mean_angstrom": 2.26, "film_atoms": 13, "film_atoms_near_the_least": 9, "near_means_within_angstrom": 0.35}, "Al–Zr": {"least_angstrom": 2.95, "mean_angstrom": 3.21, "film_atoms": 13, "film_atoms_near_the_least": 9, "near_means_within_angstrom": 0.35}, "Ni–O": {"least_angstrom": 2.14, "mean_angstrom": 2.99, "film_atoms": 13, "film_atoms_near_the_least": 1, "near_means_within_angstrom": 0.35}, "Ni–Zr": {"least_angstrom": 3.01, "mean_angstrom": 3.34, "film_atoms": 13, "film_atoms_near_the_least": 9, "near_means_within_angstrom": 0.35}}, "in_the_top_angstrom_of_a_cell_of_the_bare_face": "4 O and 1 Zr", "area_angstrom2": 148.3, "film_principal_strains": [0.0477, -0.0572], "angle_as_laid_between_film_shortest_in_plane_bond_and_face_shortest_repeat_degrees": 17.6, "k_mesh": [4, 2, 1], "electron_barrier_with_HSE06_edges_eV": 1.22, "ceramic_HSE06_gap_on_its_mesh_eV": 5.23, "barrier_range_over_the_middle_atoms_eV": 0.83, "barrier_definition": "The bulk's HSE06 conduction edge, lined up on the electrostatic potential at the slab's middle atoms, less the slab's r²SCAN+rVV10 Fermi level. The range is the span of those atoms' line-ups. That span is between single sites of a thin, relaxed slab, and isn't the mean's error. In 173 test designs the innermost atoms alone moved the mean by at most about 0.25 eV.", "bulk_HSE06_and_r2SCAN_edges_seconds_on_16_CPUs": 103, "crystals": ["ZrO₂ is indexed in P21/c, with a = 5.131 Å, b = 5.232 Å, c = 5.290 Å, β = 99.2°, as DFT relaxed it.", "NiAl is indexed in Pm-3m, with a = 2.857 Å, as DFT relaxed it. It started from the Crystallography Open Database's entry 9008802, which PET-MAD relaxed first."], "structure_relaxed_by_PET_MAD": {"cell_angstrom": [[7.328, 0.0, 0.0], [-2.103, 20.23, 0.0], [0.0, 0.0, 26.835]], "elements": ["O", "O", "O", "O", "O", "O", "O", "O", "O", "O", "O", "O", "Zr", "Zr", "Zr", "Zr", "Zr", "Zr", "Zr", "Zr", "Zr", "Zr", "Zr", "Zr", "O", "O", "O", "O", "O", "O", "O", "O", "O", "O", "O", "O", "O", "O", "O", "O", "O", "O", "O", "O", "O", "O", "O", "O", "Zr", "Zr", "Zr", "Zr", "Zr", "Zr", "Zr", "Zr", "Zr", "Zr", "Zr", "Zr", "O", "O", "O", "O", "O", "O", "O", "O", "O", "O", "O", "O", "O", "O", "O", "O", "O", "O", "O", "O", "O", "O", "O", "O", "Zr", "Zr", "Zr", "Zr", "Zr", "Zr", "Zr", "Zr", "Zr", "Zr", "Zr", "Zr", "O", "O", "O", "O", "O", "O", "O", "O", "O", "O", "O", "O", "Al", "Al", "Al", "Al", "Al", "Al", "Al", "Al", "Al", "Al", "Al", "Al", "Al", "Ni", "Ni", "Ni", "Ni", "Ni", "Ni", "Ni", "Ni", "Ni", "Ni", "Ni", "Ni", "Ni", "Al", "Al", "Al", "Al", "Al", "Al", "Al", "Al", "Al", "Al", "Al", "Al", "Al", "Ni", "Ni", "Ni", "Ni", "Ni", "Ni", "Ni", "Ni", "Ni", "Ni", "Ni", "Ni", "Ni", "Al", "Al", "Al", "Al", "Al", "Al", "Al", "Al", "Al", "Al", "Al", "Al", "Al", "Ni", "Ni", "Ni", "Ni", "Ni", "Ni", "Ni", "Ni", "Ni", "Ni", "Ni", "Ni", "Ni", "Al", "Al", "Al", "Al", "Al", "Al", "Al", "Al", "Al", "Al", "Al", "Al", "Al", "Ni", "Ni", "Ni", "Ni", "Ni", "Ni", "Ni", "Ni", "Ni", "Ni", "Ni", "Ni", "Ni"], "positions_angstrom": [[3.321, 3.567, 5.5], [0.177, 10.31, 5.5], [4.361, 17.054, 5.5], [6.253, 2.902, 5.769], [3.109, 9.646, 5.769], [-0.035, 16.389, 5.769], [1.007, 5.459, 5.839], [5.191, 12.203, 5.839], [2.047, 18.946, 5.839], [4.826, 6.27, 6.024], [1.682, 13.013, 6.024], [-1.461, 19.757, 6.024], [2.987, 5.273, 6.437], [-0.157, 12.016, 6.437], [4.027, 18.76, 6.437], [6.577, 4.881, 6.503], [3.433, 11.625, 6.503], [0.289, 18.368, 6.503], [4.346, 2.312, 6.693], [1.203, 9.055, 6.693], [5.387, 15.798, 6.693], [0.361, 1.599, 6.773], [4.546, 8.342, 6.773], [1.402, 15.086, 6.773], [5.783, 0.697, 7.093], [2.639, 7.441, 7.093], [-0.505, 14.184, 7.093], [2.43, 1.574, 7.156], [-0.713, 8.318, 7.156], [3.471, 15.061, 7.156], [4.626, 4.116, 7.619], [1.482, 10.86, 7.619], [-1.661, 17.603, 7.619], [0.308, 3.471, 7.751], [4.493, 10.214, 7.751], [1.349, 16.958, 7.751], [-0.534, 5.826, 8.326], [3.65, 12.57, 8.326], [0.506, 19.313, 8.326], [2.45, 5.175, 8.499], [-0.694, 11.918, 8.499], [3.491, 18.662, 8.499], [0.43, 0.945, 8.73], [4.614, 7.689, 8.73], [1.47, 14.432, 8.73], [4.364, 1.859, 8.908], [1.22, 8.602, 8.908], [5.405, 15.346, 8.908], [2.452, 0.882, 9.282], [-0.692, 7.625, 9.282], [3.492, 14.368, 9.282], [5.877, 0.402, 9.359], [2.733, 7.146, 9.359], [-0.41, 13.889, 9.359], [0.571, 4.445, 9.516], [4.755, 11.188, 9.516], [1.612, 17.932, 9.516], [3.994, 3.977, 9.608], [0.889, 10.711, 9.618], [5.067, 17.461, 9.644], [2.125, 2.997, 9.984], [6.358, 9.748, 9.994], [3.197, 16.502, 10.027], [5.995, 3.891, 10.148], [2.901, 10.591, 10.157], [-0.247, 17.409, 10.218], [0.856, 6.406, 10.376], [5.105, 13.131, 10.376], [1.844, 19.902, 10.387], [3.784, 5.746, 10.601], [0.771, 12.53, 10.53], [4.727, 19.2, 10.688], [6.184, 1.379, 11.164], [3.045, 8.097, 11.205], [-0.034, 14.848, 11.242], [1.742, 0.803, 11.313], [6.041, 7.546, 11.323], [3.042, 14.295, 11.368], [3.975, 3.185, 11.741], [0.934, 9.97, 11.744], [5.152, 16.639, 11.733], [0.626, 4.149, 11.759], [4.882, 10.851, 11.753], [1.73, 17.623, 11.851], [5.993, 3.233, 12.133], [2.968, 9.931, 12.155], [-0.164, 16.657, 12.21], [2.074, 2.696, 12.205], [6.386, 9.419, 12.218], [3.27, 16.166, 12.254], [5.05, 20.239, 12.476], [4.115, 6.705, 12.432], [1.124, 13.4, 12.379], [0.204, 6.215, 12.363], [4.556, 12.903, 12.391], [1.133, 19.744, 12.35], [5.698, 5.304, 12.567], [2.705, 12.044, 12.564], [-0.628, 18.789, 12.687], [2.235, 6.077, 13.013], [-0.671, 12.575, 12.95], [3.064, 19.885, 13.124], [0.12, 2.053, 13.195], [4.506, 8.71, 13.145], [1.541, 15.339, 13.196], [2.851, 1.22, 13.478], [-0.034, 7.927, 13.466], [4.414, 14.56, 13.594], [7.458, 26.03, 14.846], [7.488, 21.4, 15.187], [9.869, 24.53, 15.195], [7.11, 16.684, 15.371], [10.067, 19.848, 14.982], [5.068, 22.903, 14.991], [6.887, 12.062, 14.729], [9.353, 15.186, 15.036], [4.873, 18.264, 15.261], [7.027, 7.408, 15.191], [9.44, 10.491, 15.28], [4.539, 13.638, 15.258], [4.549, 8.955, 14.995], [5.027, 25.258, 15.364], [5.069, 20.56, 15.474], [7.391, 23.783, 15.449], [4.559, 15.999, 15.198], [7.383, 19.015, 15.336], [9.978, 22.222, 15.418], [4.563, 11.309, 15.353], [7.11, 14.314, 15.514], [9.662, 17.528, 15.388], [4.567, 6.609, 15.456], [6.929, 9.842, 15.419], [9.333, 12.842, 15.398], [9.573, 8.147, 15.464], [6.158, 24.519, 17.334], [6.177, 19.828, 17.34], [8.632, 22.958, 17.306], [5.86, 15.183, 17.293], [8.49, 18.287, 17.315], [3.74, 21.412, 17.31], [5.828, 10.529, 17.325], [8.334, 13.608, 17.362], [3.553, 16.74, 17.278], [3.75, 26.07, 17.304], [8.272, 8.955, 17.294], [10.725, 12.069, 17.296], [10.728, 7.399, 17.349], [8.316, 6.617, 17.221], [6.169, 22.18, 17.243], [8.596, 25.298, 17.307], [6.01, 17.514, 17.368], [8.672, 20.619, 17.171], [3.75, 23.755, 17.315], [5.881, 12.837, 17.266], [8.413, 15.945, 17.318], [3.625, 19.074, 17.323], [5.828, 8.189, 17.235], [8.286, 11.281, 17.328], [10.741, 14.416, 17.24], [10.771, 9.733, 17.3], [7.385, 26.075, 19.314], [7.307, 21.406, 19.314], [9.802, 24.519, 19.314], [7.228, 16.738, 19.314], [9.723, 19.85, 19.314], [4.89, 22.962, 19.314], [7.15, 12.069, 19.314], [9.645, 15.182, 19.314], [4.812, 18.294, 19.314], [7.072, 7.401, 19.314], [9.567, 10.513, 19.314], [4.733, 13.625, 19.314], [4.655, 8.957, 19.314], [4.929, 25.297, 19.314], [4.851, 20.628, 19.314], [7.346, 23.741, 19.314], [4.772, 15.96, 19.314], [7.267, 19.072, 19.314], [9.762, 22.184, 19.314], [4.694, 11.291, 19.314], [7.189, 14.404, 19.314], [9.684, 17.516, 19.314], [4.616, 6.623, 19.314], [7.111, 9.735, 19.314], [9.606, 12.847, 19.314], [9.527, 8.179, 19.314], [6.138, 24.519, 21.335], [6.059, 19.85, 21.335], [8.554, 22.962, 21.335], [5.981, 15.182, 21.335], [8.476, 18.294, 21.335], [3.642, 21.406, 21.335], [5.902, 10.513, 21.335], [8.397, 13.625, 21.335], [3.564, 16.738, 21.335], [3.721, 26.075, 21.335], [8.319, 8.957, 21.335], [10.814, 12.069, 21.335], [10.736, 7.401, 21.335], [8.28, 6.623, 21.335], [6.098, 22.184, 21.335], [8.593, 25.297, 21.335], [6.02, 17.516, 21.335], [8.515, 20.628, 21.335], [3.682, 23.741, 21.335], [5.942, 12.847, 21.335], [8.437, 15.96, 21.335], [3.603, 19.072, 21.335], [5.863, 8.179, 21.335], [8.358, 11.291, 21.335], [10.853, 14.404, 21.335], [10.775, 9.735, 21.335]]}, "structure_relaxed_by_DFT": {"cell_angstrom": [[7.328, 0.0, 0.0], [-2.103, 20.23, 0.0], [0.0, 0.0, 26.835]], "elements": ["O", "O", "O", "O", "O", "O", "O", "O", "O", "O", "O", "O", "Zr", "Zr", "Zr", "Zr", "Zr", "Zr", "Zr", "Zr", "Zr", "Zr", "Zr", "Zr", "O", "O", "O", "O", "O", "O", "O", "O", "O", "O", "O", "O", "O", "O", "O", "O", "O", "O", "O", "O", "O", "O", "O", "O", "Zr", "Zr", "Zr", "Zr", "Zr", "Zr", "Zr", "Zr", "Zr", "Zr", "Zr", "Zr", "O", "O", "O", "O", "O", "O", "O", "O", "O", "O", "O", "O", "O", "O", "O", "O", "O", "O", "O", "O", "O", "O", "O", "O", "Zr", "Zr", "Zr", "Zr", "Zr", "Zr", "Zr", "Zr", "Zr", "Zr", "Zr", "Zr", "O", "O", "O", "O", "O", "O", "O", "O", "O", "O", "O", "O", "Al", "Al", "Al", "Al", "Al", "Al", "Al", "Al", "Al", "Al", "Al", "Al", "Al", "Ni", "Ni", "Ni", "Ni", "Ni", "Ni", "Ni", "Ni", "Ni", "Ni", "Ni", "Ni", "Ni", "Al", "Al", "Al", "Al", "Al", "Al", "Al", "Al", "Al", "Al", "Al", "Al", "Al", "Ni", "Ni", "Ni", "Ni", "Ni", "Ni", "Ni", "Ni", "Ni", "Ni", "Ni", "Ni", "Ni", "Al", "Al", "Al", "Al", "Al", "Al", "Al", "Al", "Al", "Al", "Al", "Al", "Al", "Ni", "Ni", "Ni", "Ni", "Ni", "Ni", "Ni", "Ni", "Ni", "Ni", "Ni", "Ni", "Ni", "Al", "Al", "Al", "Al", "Al", "Al", "Al", "Al", "Al", "Al", "Al", "Al", "Al", "Ni", "Ni", "Ni", "Ni", "Ni", "Ni", "Ni", "Ni", "Ni", "Ni", "Ni", "Ni", "Ni"], "positions_angstrom": [[3.321, 3.567, 5.5], [0.177, 10.31, 5.5], [4.361, 17.054, 5.5], [6.253, 2.902, 5.769], [3.109, 9.646, 5.769], [-0.035, 16.389, 5.769], [1.007, 5.459, 5.839], [5.191, 12.203, 5.839], [2.047, 18.946, 5.839], [4.826, 6.27, 6.024], [1.682, 13.013, 6.024], [-1.461, 19.757, 6.024], [2.987, 5.273, 6.437], [-0.157, 12.016, 6.437], [4.027, 18.76, 6.437], [6.577, 4.881, 6.503], [3.433, 11.625, 6.503], [0.289, 18.368, 6.503], [4.346, 2.312, 6.693], [1.203, 9.055, 6.693], [5.387, 15.798, 6.693], [0.361, 1.599, 6.773], [4.546, 8.342, 6.773], [1.402, 15.086, 6.773], [5.783, 0.697, 7.093], [2.639, 7.441, 7.093], [-0.505, 14.184, 7.093], [2.43, 1.574, 7.156], [-0.713, 8.318, 7.156], [3.471, 15.061, 7.156], [4.626, 4.116, 7.619], [1.482, 10.86, 7.619], [-1.661, 17.603, 7.619], [0.308, 3.471, 7.751], [4.493, 10.214, 7.751], [1.349, 16.958, 7.751], [-0.534, 5.826, 8.326], [3.65, 12.57, 8.326], [0.506, 19.313, 8.326], [2.45, 5.175, 8.499], [-0.694, 11.918, 8.499], [3.491, 18.662, 8.499], [0.43, 0.945, 8.73], [4.614, 7.689, 8.73], [1.47, 14.432, 8.73], [4.364, 1.859, 8.908], [1.22, 8.602, 8.908], [5.405, 15.346, 8.908], [2.452, 0.882, 9.282], [-0.692, 7.625, 9.282], [3.492, 14.368, 9.282], [5.877, 0.402, 9.359], [2.733, 7.146, 9.359], [-0.41, 13.889, 9.359], [0.571, 4.445, 9.516], [4.755, 11.188, 9.516], [1.612, 17.932, 9.516], [3.994, 3.972, 9.622], [0.89, 10.709, 9.632], [5.074, 17.455, 9.658], [2.118, 2.998, 9.968], [6.349, 9.743, 9.978], [3.192, 16.495, 10.008], [5.995, 3.886, 10.127], [2.9, 10.589, 10.134], [-0.247, 17.394, 10.182], [0.853, 6.402, 10.369], [5.099, 13.127, 10.364], [1.844, 19.9, 10.377], [3.776, 5.739, 10.595], [0.762, 12.523, 10.521], [4.713, 19.195, 10.672], [6.187, 1.376, 11.142], [3.05, 8.097, 11.184], [-0.038, 14.845, 11.226], [1.751, 0.802, 11.279], [6.045, 7.537, 11.302], [3.04, 14.283, 11.336], [3.977, 3.154, 11.707], [0.929, 9.951, 11.713], [5.153, 16.612, 11.7], [0.622, 4.13, 11.734], [4.877, 10.836, 11.732], [1.725, 17.61, 11.819], [5.995, 3.218, 12.123], [2.966, 9.927, 12.152], [-0.164, 16.659, 12.212], [2.079, 2.686, 12.21], [6.384, 9.408, 12.217], [3.272, 16.144, 12.245], [5.057, 20.223, 12.462], [4.12, 6.7, 12.428], [1.114, 13.4, 12.378], [0.205, 6.195, 12.375], [4.552, 12.891, 12.391], [1.128, 19.72, 12.346], [5.688, 5.284, 12.54], [2.692, 12.034, 12.524], [-0.656, 18.772, 12.59], [2.233, 6.078, 12.996], [-0.686, 12.576, 12.93], [3.076, 19.86, 13.094], [0.119, 2.041, 13.188], [4.505, 8.703, 13.143], [1.544, 15.336, 13.182], [2.814, 1.169, 13.448], [-0.05, 7.907, 13.442], [4.383, 14.55, 13.565], [7.472, 26.062, 14.84], [7.525, 21.418, 15.177], [9.871, 24.537, 15.168], [7.086, 16.692, 15.334], [10.084, 19.874, 14.955], [5.077, 22.908, 14.984], [6.895, 12.089, 14.72], [9.338, 15.203, 15.023], [4.893, 18.264, 15.268], [7.06, 7.432, 15.185], [9.437, 10.5, 15.237], [4.558, 13.658, 15.245], [4.554, 8.956, 14.993], [5.04, 25.274, 15.349], [5.093, 20.558, 15.451], [7.4, 23.799, 15.42], [4.434, 16.021, 15.119], [7.416, 19.019, 15.358], [9.996, 22.238, 15.416], [4.574, 11.315, 15.332], [7.128, 14.322, 15.506], [9.637, 17.559, 15.376], [4.587, 6.612, 15.435], [6.941, 9.858, 15.393], [9.34, 12.847, 15.381], [9.581, 8.16, 15.468], [6.168, 24.529, 17.303], [6.193, 19.85, 17.321], [8.632, 22.97, 17.277], [5.84, 15.206, 17.241], [8.504, 18.3, 17.31], [3.761, 21.426, 17.277], [5.836, 10.544, 17.291], [8.344, 13.621, 17.34], [3.557, 16.755, 17.245], [3.772, 26.089, 17.275], [8.271, 8.967, 17.265], [10.743, 12.089, 17.264], [10.748, 7.414, 17.32], [8.344, 6.629, 17.212], [6.176, 22.191, 17.213], [8.602, 25.307, 17.299], [6.04, 17.539, 17.372], [8.694, 20.637, 17.17], [3.757, 23.779, 17.3], [5.908, 12.855, 17.248], [8.405, 15.958, 17.292], [3.63, 19.088, 17.305], [5.831, 8.204, 17.211], [8.3, 11.291, 17.313], [10.725, 14.435, 17.208], [10.78, 9.758, 17.28], [7.392, 26.087, 19.286], [7.314, 21.419, 19.286], [9.809, 24.531, 19.286], [7.236, 16.75, 19.286], [9.731, 19.862, 19.286], [4.897, 22.975, 19.286], [7.157, 12.082, 19.286], [9.652, 15.194, 19.286], [4.819, 18.306, 19.286], [7.079, 7.413, 19.286], [9.574, 10.525, 19.286], [4.741, 13.638, 19.286], [4.662, 8.969, 19.286], [4.937, 25.309, 19.286], [4.858, 20.64, 19.286], [7.353, 23.753, 19.286], [4.78, 15.972, 19.286], [7.275, 19.084, 19.286], [9.77, 22.197, 19.286], [4.702, 11.303, 19.286], [7.196, 14.416, 19.286], [9.691, 17.528, 19.286], [4.623, 6.635, 19.286], [7.118, 9.747, 19.286], [9.613, 12.86, 19.286], [9.535, 8.191, 19.286], [6.145, 24.531, 21.307], [6.066, 19.862, 21.307], [8.562, 22.975, 21.307], [5.988, 15.194, 21.307], [8.483, 18.306, 21.307], [3.65, 21.419, 21.307], [5.91, 10.525, 21.307], [8.405, 13.638, 21.307], [3.572, 16.75, 21.307], [3.728, 26.087, 21.307], [8.326, 8.969, 21.307], [10.821, 12.082, 21.307], [10.743, 7.413, 21.307], [8.287, 6.635, 21.307], [6.106, 22.197, 21.307], [8.601, 25.309, 21.307], [6.027, 17.528, 21.307], [8.522, 20.64, 21.307], [3.689, 23.753, 21.307], [5.949, 12.86, 21.307], [8.444, 15.972, 21.307], [3.611, 19.084, 21.307], [5.871, 8.191, 21.307], [8.366, 11.304, 21.307], [10.861, 14.416, 21.307], [10.782, 9.747, 21.307]]}, "run_times": ["search of a film's placings with PET-MAD (212 atoms): 204 s on 16 vCPUs (AMD EPYC).", "r²SCAN+rVV10 relaxation of a slab, 5 runs (104 to 212 atoms): 97 to 843 s each on 16 vCPUs (AMD EPYC, Intel Xeon).", "r²SCAN+rVV10 levels of a slab (212 atoms): 208 s on 16 vCPUs (AMD EPYC)."]}